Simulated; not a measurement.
{"property": "how strain changes a hop's barrier", "host": "zircon-type HfSiO4", "formula": "HfSiO4", "defect": "an interstitial Ga", "symbol": "Ga_i", "method": "Plane-wave PAW DFT, in a supercell of 180 sites with one k-point away from Γ, Gaussian smearing of 0.01 eV and no symmetry, at 0 K and without vibrations, dispersion or spin–orbit coupling. The starts are the lowest form and the highest saddle of the lowest path for long-range travel that a search with elastic bands had found in r²SCAN, without strain and with an older build. r²SCAN relaxed the atoms to 0.005 eV/Å without strain, and to 0.01 at each strain of the series. The saddle, to twice those forces, came from a minimum-mode search that tested its curvature and order once but not its ends, and was mostly followed by relaxations across that mode and our own Newton steps along it. HSE06 and PBEsol each moved the atoms again, without strain. Each method has its own lattice and elastic constants, and its cutoff's middle is 570 eV in r²SCAN, 510 eV in HSE06 and 510 eV in PBEsol. Each relaxed cell was searched for lower electronic states. A strained one starts from the unstrained structure and magnetic order, so another form may come lower under strain. Dipoles come from the stress less the perfect supercell's, averaged over the defect's own symmetry. Charged formation energies have Kumagai and Oba's correction, with r²SCAN's static permittivity and its slope in the strain. Their dipoles take the band edge's own slope, in place of the program's estimated offset. A barrier is a plain difference of energies.", "known_error": "This kind missed its check against measurements. The main methods missed five measured migration volumes, all small, by 93% of their mean size on average. Only one was in a host with a gap, germanium, where r²SCAN has the right sign but over twice the size. No saddle's anisotropy was checked. A migration volume can depend on the supercell's size, mostly in oxides and Ge. In r²SCAN a larger supercell changed 13 of 77 migration volumes by over 10% and 0.5 Å³, with a median of 19% among those. Ten of them were among the 32 in oxides, and two among the five in Ge.", "definitions": "Strain and stress are positive in tension. The conventional cell's a lies along x and its b in the plane of x and y, and tensors are listed as xx, yy, zz, yz, xz and xy. The elastic dipole is minus the formation energy's slope in the strain, with the atoms' chemical potentials fixed. The relaxation volume is that energy's slope in the pressure, where 1 Å³ is 6.24 meV/GPa. It's the crystal's change of volume at a fixed number of sites. An atom's listed neighbours are only its nearest, and may leave out bonds that are over about a tenth longer. A charged defect's values depend on where its electrons go, and have the Fermi level tied to the valence band's top unless they name the conduction band. Where a strain splits either edge, dipoles and slopes take its mean. The barrier is the saddle's energy over the lowest form's, which needn't lie beside it, and leaves out the defect's formation. The migration dipole is the saddle's less the mean over the lowest form's orientations, and a positive migration volume means that pressure raises the barrier. Under biaxial strain the crystal is a film on the named plane with a free face, and under uniaxial stress a bar along the named direction with free sides, both by linear elasticity. Slopes are for the printed orientation under each equivalent plane or direction. The series takes at each sign the one that lowers the energy most, as if the defect could turn, and does so for the form and the saddle separately, so it gives the easiest copy of this hop, which needn't be enough for long-range travel. The barrier's slopes hold only while a strain splits the lowest form's orientations by less than kT.", "notes": ["This charge needn't be the stable one at a given Fermi level.", "Without strain, one such path runs only along one line, or any equivalent one, and the search found none as low that spreads further.", "At a uniaxial strain of -1% in r²SCAN, the saddle may have changed its form, as an atom moved 0.35 Å.", "At a uniaxial strain of +1% in r²SCAN, the saddle may have changed its form, as an atom moved 0.36 Å."], "host_crystal": {"space_group": "I4_1/amd", "a_b_c_Å": {"r²SCAN": [6.581, 6.581, 5.971], "HSE06": [6.591, 6.591, 5.958], "PBEsol": [6.582, 6.582, 5.965]}, "volume_per_atom_Å3": {"r²SCAN": 10.78, "HSE06": 10.78, "PBEsol": 10.77}, "bulk_modulus_GPa": {"r²SCAN": 235, "HSE06": 231, "PBEsol": 226}, "elastic_constants_in_r²SCAN_GPa": {"C11": 448, "C12": 69, "C13": 156, "C33": 501, "C44": 117, "C66": 53}, "band_gap_eV": {"r²SCAN": 5.99, "HSE06": 7.24, "PBEsol": 5.37}, "gap_under_pressure_meV_per_GPa": {"r²SCAN": 24.8, "HSE06": 24.6, "PBEsol": 22.8}}, "lowest_form": {"charge": 1, "net_spin_μB": 0, "structure_in_r²SCAN": {"point_group_within_0.1_Å": "2", "in_words": "One Ga lies between the sites, with 4 O at 2.06 to 2.09 Å, 2 Si at 2.56 Å and 2 Hf at 2.67 to 2.68 Å. The host's other largest moves are O by 0.46 Å, O by 0.45 Å, O by 0.39 Å and O by 0.38 Å.", "nearest_atoms_Å": ["Ga 0.00 0.00 0.00", "O 2.00 -0.40 0.34", "O -1.99 -0.40 -0.33", "O 0.40 -1.38 -1.51", "O -0.39 -1.38 1.52", "Si -1.83 -1.63 0.75", "Si 1.84 -1.62 -0.73", "O -0.44 2.28 1.27", "O 0.44 2.28 -1.26", "Hf -1.64 1.98 -0.73", "Hf 1.65 1.97 0.75"]}, "Bader_charges_and_volumes_in_r²SCAN": "Ga +0.88 e and 11.5 Å³; the perfect host's Hf +2.81 e and 9.4 Å³; the perfect host's O -1.53 e and 13.1 Å³; the perfect host's Si +3.32 e and 2.8 Å³", "elastic_dipole_eV": {"r²SCAN": [14.2, 24.1, 10.8, 0.0, -5.0, 0.0], "HSE06": [14.1, 24.7, 11.1, 0.0, -5.1, 0.0], "PBEsol": [13.8, 22.0, 9.7, 0.0, -4.4, 0.0]}, "relaxation_volume_Å3": {"r²SCAN": 11.8, "HSE06": 12.2, "PBEsol": 11.4}, "relaxation_volume_with_the_Fermi_level_at_the_conduction_band_Å3": {"r²SCAN": 15.7, "HSE06": 16.1, "PBEsol": 15.0}}, "saddle": {"charge": 1, "net_spin_μB": 0, "structure_in_r²SCAN": {"point_group_within_0.1_Å": "2", "in_words": "One Ga lies between the sites, with 2 O at 1.99 to 2.00 Å, 2 O at 2.28 to 2.30 Å, 1 Si at 2.51 Å and 1 Hf at 2.52 Å. The host's other largest moves are O by 0.51 Å and O by 0.50 Å.", "nearest_atoms_Å": ["Ga 0.00 0.00 0.00", "O -1.71 -0.43 0.94", "O -0.43 -1.68 -0.99", "O 2.19 -0.51 0.40", "O -0.51 2.19 -0.48", "Si -1.78 -1.77 -0.03", "Hf 1.78 1.79 -0.04"]}, "Bader_charges_and_volumes_in_r²SCAN": "Ga +0.87 e and 11.5 Å³", "elastic_dipole_eV": {"r²SCAN": [21.8, 21.8, 11.3, -1.3, 1.3, -3.3], "HSE06": [22.1, 22.1, 11.5, -1.2, 1.2, -3.5], "PBEsol": [19.7, 19.7, 10.2, -1.4, 1.4, -2.0]}, "relaxation_volume_Å3": {"r²SCAN": 13.2, "HSE06": 13.7, "PBEsol": 12.4}, "relaxation_volume_with_the_Fermi_level_at_the_conduction_band_Å3": {"r²SCAN": 17.2, "HSE06": 17.7, "PBEsol": 16.1}}, "hop": {"largest_moves_between_its_ends": "Ga by (-0.2, 0.2, -1.5) Å", "barrier_eV": {"r²SCAN": 0.13, "HSE06": 0.13, "PBEsol": 0.06}, "migration_dipole_eV": {"r²SCAN": [2.6, 2.6, 0.5, -1.3, 1.3, -3.3], "HSE06": [2.7, 2.7, 0.4, -1.2, 1.2, -3.5], "PBEsol": [1.8, 1.8, 0.4, -1.4, 1.4, -2.0]}, "migration_volume_Å3": {"r²SCAN": 1.5, "HSE06": 1.5, "PBEsol": 1.1}, "slopes_of_the_barrier": {"meV_per_%_of_biaxial_strain": {"(0 0 1)": {"r²SCAN": -49, "HSE06": -52, "PBEsol": -34}}, "meV_per_%_of_strain_under_uniaxial_stress": {"[1 0 0], [0 1 0]": {"r²SCAN": -23, "HSE06": -25, "PBEsol": -16}}}, "classical_rates_with_an_assumed_prefactor_of_1e13_per_s": {"at_400_°C": "A method's barrier is under 3 kT, so such a rate doesn't apply."}}, "agreement_of_the_methods": "Each of the defect's volumes and slopes has 3 methods. Of the 7 that aren't close to zero, they agree on every sign, and their range is a median 10% of the largest size.", "series_in_r²SCAN": {"hydrostatic_pressure": {"volume_change_%": [-1.5, 0.0, 1.5], "pressure_GPa": [3.67, 0.0, -3.39], "lowest_form": {"mean_distance_from_Ga_to_its_4_nearest_O_Å": [2.066, 2.076, 2.087]}, "saddle": {"mean_distance_from_Ga_to_its_2_nearest_O_Å": [1.985, 1.994, 2.004]}, "barrier_eV": [0.164, 0.132, 0.099]}, "biaxial_strain_on_(0 0 1)": {"strain_%": [-2.0, -1.0, 0.0, 1.0, 2.0], "stress_GPa": [-9.27, -4.41, 0.0, 3.98, 7.53], "volume_change_per_unit_strain": 1.38, "lowest_form": {"mean_distance_from_Ga_to_its_4_nearest_O_Å": [2.043, 2.059, 2.076, 2.096, 2.119]}, "saddle": {"mean_distance_from_Ga_to_its_2_nearest_O_Å": [1.968, 1.981, 1.994, 2.01, 2.028]}, "barrier_eV": [0.236, 0.183, 0.132, 0.085, 0.043]}, "uniaxial_stress_along_[1 0 0]_unless_another_is_named": {"strain_%": [-1.0, 0.0, 1.0], "stress_GPa": [-4.13, 0.0, 3.83], "volume_change_per_unit_strain": 0.65, "lowest_form": {"direction": ["[1 0 0]", null, "[0 1 0]"], "mean_distance_from_Ga_to_its_4_nearest_O_Å": [2.069, 2.076, 2.087]}, "saddle": {"mean_distance_from_Ga_to_its_2_nearest_O_Å": [2.0, 1.994, 2.023]}, "barrier_eV": [0.214, 0.132, 0.183]}}, "run_times": ["r²SCAN relaxation and search for lower states of the perfect supercell, in the DFT code (180 atoms): 201 s on 16 vCPUs (AMD EPYC).", "r²SCAN relaxation and search for lower states, in the DFT code (181 atoms): 1,053 s on 16 vCPUs (Intel Xeon).", "r²SCAN relaxations and searches for lower states under strain of the perfect supercell, in the DFT code, 4 runs (180 atoms): 239 to 641 s each on 16 vCPUs (AMD EPYC).", "r²SCAN relaxations and searches for lower states under strain, in the DFT code (181 atoms): 4,252 s on 16 vCPUs (Intel Xeon).", "r²SCAN saddle search and search for lower states, in the DFT code (181 atoms): 1,649 s on 16 vCPUs (Intel Xeon).", "r²SCAN saddle searches and searches for lower states under strain, in the DFT code (181 atoms): 3,830 s on 16 vCPUs (Intel Xeon).", "HSE06 relaxation and search for lower states of the perfect supercell, in the DFT code (180 atoms): 38 s on one H200.", "HSE06 relaxation and search for lower states, in the DFT code (181 atoms): 2,626 s on 16 vCPUs (Intel Xeon 6975P-C).", "HSE06 saddle search and search for lower states, in the DFT code (181 atoms): 3,134 s on 16 vCPUs (AMD EPYC 9755).", "PBEsol relaxation and search for lower states of the perfect supercell, in the DFT code (180 atoms): 111 s on 8 vCPUs (AMD EPYC).", "PBEsol relaxation and search for lower states, in the DFT code (181 atoms): 456 s on 8 vCPUs (Intel Xeon).", "PBEsol saddle search and search for lower states, in the DFT code (181 atoms): 342 s on 8 vCPUs (AMD EPYC 9755)."]}